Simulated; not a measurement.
{"formula": "Ba8Pd5Pt", "space_group": "I-4", "property": "orbital make-up of the electronic states", "method": {"name": "r²SCAN, with Löwdin's projections of the states", "program": "our DFT code", "known_error": "In our tests on 61 crystals, our DFT code and VASP agreed within 0.05 eV on a centre and 1 point on a share nine times in ten, but another choice of orbitals often changes a share by 10 to 60% of itself, and typically moves a centre by 0.1 eV, or by 0.3 for an early metal's d and 0.7 for a metal's p."}, "notes": ["Our DFT code projects the states on free atoms' orbitals, made orthogonal by Löwdin's method, and our own script averages over energy, so counts and shares are approximate.", "A shell's centre is the mean energy of the middle 80% of its filled states, over all its element's atoms, and its marks are the means around their 10% and 90% points. Its count includes its share of the bonds, so a formally empty shell has one too.", "Energies are from the Fermi level, and states are counted down to −12 eV, or −17 for Ba 5p. A shell may have gaps between its marks, so its centre is a mean and needn't be a level. Weight in a distant band can pull a mark far out, and the centre too.", "Densities of states are of both spins, and are converged to about 5%, except beside narrow peaks and in dips. Those at the Fermi level are averaged over about 0.1 eV, so beside a steep edge they take in its tail.", "The rest of the states lies in shells that aren't named, such as most elements' outer s, or in no orbital, as between the atoms. Most metals' empty p shells aren't projected on, so their neighbours' counts and shares take in part of that weight.", "The empty d shell of Ba is projected on for the shares, and not for the counts.", "The d shell of Ba is wide enough to take in part of the neighbours' states, so its weight at the Fermi level can be too high.", "These states are calculated without spin–orbit coupling, which would split Ba 5p and Pt 5d."], "structure": {"cell": {"a": 9.789, "c": 9.783}, "sites": [["Ba", "8g", 0.0613, 0.3132, 0.9392], ["Ba", "8g", 0.0615, 0.1904, 0.313], ["Pd", "2a", 0, 0, 0], ["Pd", "8g", 0.124, 0.2505, 0.6262], ["Pt", "2c", 0, 0.5, 0.25]], "relaxed_in": "r²SCAN", "starting_structure": "a calculated one from the Alexandria database"}, "values": {"filled_shells": {"Ba 5p": {"electrons_per_atom": 6.0, "centre_eV": -14.05, "lower_mark_eV": -14.4, "upper_mark_eV": -13.8}, "Pd 4d": {"electrons_per_atom": 9.7, "centre_eV": -2.64, "lower_mark_eV": -3.0, "upper_mark_eV": -2.4}, "Pt 5d": {"electrons_per_atom": 9.5, "centre_eV": -2.74, "lower_mark_eV": -3.0, "upper_mark_eV": -2.4}}, "states_at_the_fermi_level_per_eV_per_atom": 0.42, "mean_states_per_eV_per_atom_in_ranges_from_the_fermi_level": {"−1.5 to 0 eV": 0.27, "−0.3 to 0 eV": 0.6, "0 to 0.3 eV": 0.61, "0 to 1.5 eV": 0.89}, "shares_at_the_fermi_level_percent": {"Ba 5d": 66, "Pd 4d": 4, "Pt 5d": 1, "the rest": 29}, "states_at_the_fermi_level_per_eV_per_atom_of_its_element": {"Ba 5d": 0.49, "Pd 4d": 0.046, "Pt 5d": 0.053}}, "ground_state": {"method": "r²SCAN", "program": "our DFT code", "energy_above_hull_meV_per_atom": 27, "magnetic_order": "none"}, "notes_on_the_results": {"notes": ["Within 1.5 eV of the Fermi level the density of states, per eV and atom and averaged over about 0.1 eV, is highest (1.63) at +1.40 eV. Unaveraged, it is under 0.002, as in a gap or a very light band, from about −1.08 to −0.53 eV."]}, "run_times": {"this_property": ["Our DFT code, r²SCAN single point with density of states, 2 runs (14 atoms, 5×5×5 k-mesh, 10×10×10 k-mesh for the density of states): 85 s to 1.7 min each on 16 vCPUs (AMD EPYC).", "Of these, the runs added for the analysis of the shells (methods run: r²SCAN) used 27 vCPU-minutes.", "Of these, the runs added for the analysis of the Fermi level (methods run: r²SCAN) used 23 vCPU-minutes.", "A calculation may also rest on runs that weren't added for it."]}}